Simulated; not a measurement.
{"formula": "Mg2BeCl6", "space_group": "C2/c", "property": "relaxed structure and formation energy", "method": {"name": "r²SCAN+rVV10", "program": "dft"}, "notes": ["A learned potential took the relaxation's first steps, and DFT finished it. No distortion of lower symmetry was looked for, except any that an order of spins or orbitals brings, so the crystal may be unstable against one.", "The hull is built from a list of measured and predicted phases of these elements, in the same method. Most of those were relaxed by a learned potential and then loosely by DFT, which in a few left the potential's cell as it was.", "A label such as Cl1 counts that element's sites, in the structure's order.", "The formation energy is relative to hcp Mg, hcp Be and Cl₂ molecules.", "Our list of phases has no other structure of this formula, so none was compared.", "The gap of a halide in r²SCAN+rVV10 is typically 25 to 35% too narrow, by our tests."], "caution": "Some of these results are doubtful; see the notes after them.", "structure": {"cell": {"a": 12.875, "b": 13.299, "c": 5.889, "beta": 119.4}, "sites": [["Mg", "8f", 0.2076, 0.0907, 0.3997], ["Be", "4e", 0, 0.315, 0.25], ["Cl", "8f", 0.1027, 0.4005, 0.5677], ["Cl", "8f", 0.109, 0.236, 0.1565], ["Cl", "8f", 0.1505, 0.0726, 0.7185]], "relaxed_in": "r²SCAN+rVV10", "before_relaxation": {"source": "a calculated one from the Alexandria database", "space_group": "C2/c", "cell": {"a": 13.071, "b": 13.872, "c": 6.554, "beta": 115.64}, "sites": [["Mg", "8f", 0.2327, 0.0853, 0.4259], ["Be", "4e", 0, 0.2807, 0.25], ["Cl", "8f", 0.0844, 0.3657, 0.5269], ["Cl", "8f", 0.1075, 0.2001, 0.1695], ["Cl", "8f", 0.2017, 0.0686, 0.7523]]}}, "values": {"formation_energy_eV_per_atom": -1.961, "energy_above_hull_meV_per_atom": 94, "cohesive_energy_eV_per_atom": 3.67, "band_gap_eV": 6.04, "gap_is_direct": false, "least_direct_gap_eV": 6.11, "density_g_per_cm3": 2.04, "volume_Å3_per_atom": 24.4, "magnetic_order": "none", "dimensions_of_bonding": 3, "is_polar": false, "nearest_neighbours_Å": {"Be–Cl": 2.03, "Mg–Cl": 2.34}, "neighbours": {"Mg": "4 Cl (1 at 2.34, 1 at 2.36 and 2 at 2.37 Å) [MgCl₄, with angles of 97 to 131°]", "Be": "4 Cl at 2.03 Å [BeCl₄ tetrahedron, angles 105 to 118°]", "Cl1": "1 Be at 2.03 Å and 1 Mg at 2.36 Å", "Cl2": "1 Be at 2.03 Å and 1 Mg at 2.37 Å", "Cl3": "2 Mg at 2.34 and 2.37 Å (108° apart)"}, "shortest_distances_of_other_pairs_Å": {"Mg–Be": 3.52, "Mg–Mg": 3.81}, "lowest_mixture_of_other_formulas": [{"formula": "MgCl2", "space_group": "R-3m", "share_of_atoms": 0.667, "formation_energy_eV_per_atom": -2.229, "structure_is_from": "the Materials Project"}, {"formula": "BeCl2", "space_group": "I4_1/acd", "share_of_atoms": 0.333, "formation_energy_eV_per_atom": -1.707, "structure_is_from": "the Materials Project"}], "energy_above_that_mixture_meV_per_atom": 94}, "notes_on_the_results": {"notes": ["The crystal's relaxation moved far from the starting structure.", "Through its 4 Cl, Mg shares corners with 2 Mg (Mg–Cl–Mg 108°) and 2 Be. Through its 4 Cl, Be shares corners with 4 Mg.", "No moments survive from a start with parallel spins.", "The band gap is indirect, from a point near k = (0.71, 0.02, −0.45) to Γ. The least direct gap lies at Γ. Here k is in the reciprocal axes of the conventional cell."], "on_the_method": {"known_error": "On compounds with a large volume per atom in our tests, it missed measured formation enthalpies by 0.06 eV per atom and volumes by 1.7% on average. Its competing phases and elements may have used any of our builds. Put on one zero, their energies agreed within 0.13 meV per atom in nine of ten, but about one magnetic run in fifty ended in another state."}}, "run_times": {"relaxation_and_ground_state": ["The learned potential PET-MAD, first guess at the structure, which DFT may not use (18 atoms): 18 s on 4 vCPUs (AMD EPYC).", "r²SCAN+rVV10 single point, 2 runs (18 atoms): 10 s (90 k-points) and 12 s (24 k-points, spin-polarised) on 16 vCPUs (Intel Xeon).", "r²SCAN+rVV10 relaxation, 2 runs (18 atoms, 24 k-points): 6 s (2 steps) and 20 s (8 steps) on 16 vCPUs (Intel Xeon).", "r²SCAN+rVV10 single point with band energies, 3 runs (18 atoms, 24 k-points): from 7 s (bands at 22 k-points) to 16 s (bands at 65 k-points) on 16 vCPUs (Intel Xeon), summing to 34 s.", "Together these used 23 vCPU-minutes."]}}